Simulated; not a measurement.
{"formula": "IrPt2Ag", "space_group": "R-3m", "property": "orbital make-up of the electronic states", "method": {"name": "r²SCAN, with Löwdin's projections of the states", "program": "our DFT code", "known_error": "In our tests on 61 crystals, our DFT code and VASP agreed within 0.05 eV on a centre and 1 point on a share nine times in ten, but another choice of orbitals often changes a share by 10 to 60% of itself, and typically moves a centre by 0.1 eV, or by 0.3 for an early metal's d and 0.7 for a metal's p."}, "notes": ["Our DFT code projects the states on free atoms' orbitals, made orthogonal by Löwdin's method, and our own script averages over energy, so counts and shares are approximate.", "A shell's centre is the mean energy of the middle 80% of its filled states, over all its element's atoms, and its marks are the means around their 10% and 90% points. Its count includes its share of the bonds, so a formally empty shell has one too.", "Energies are from the Fermi level, and states are counted down to −12 eV. A shell may have gaps between its marks, so its centre is a mean and needn't be a level. Weight in a distant band can pull a mark far out, and the centre too.", "Densities of states are of both spins, and are converged to about 5%, except beside narrow peaks and in dips. Those at the Fermi level are averaged over about 0.1 eV, so beside a steep edge they take in its tail.", "The rest of the states lies in shells that aren't named, such as most elements' outer s, or in no orbital, as between the atoms. Most metals' empty p shells aren't projected on, so their neighbours' counts and shares take in part of that weight.", "These states are calculated without spin–orbit coupling, which would split Ir 5d and Pt 5d."], "values": {"filled_shells": {"Ir 5d": {"electrons_per_atom": 7.9, "centre_eV": -3.48, "lower_mark_eV": -6.5, "upper_mark_eV": -0.6}, "Pt 5d": {"electrons_per_atom": 9.0, "centre_eV": -3.5, "lower_mark_eV": -6.2, "upper_mark_eV": -0.8}, "Ag 4d": {"electrons_per_atom": 9.8, "centre_eV": -4.56, "lower_mark_eV": -6.2, "upper_mark_eV": -2.6}}, "states_at_the_fermi_level_per_eV_per_atom": 0.78, "mean_states_per_eV_per_atom_in_ranges_from_the_fermi_level": {"−1.5 to 0 eV": 0.97, "−0.3 to 0 eV": 0.99, "0 to 0.3 eV": 0.98, "0 to 1.5 eV": 0.58}, "shares_at_the_fermi_level_percent": {"Pt 5d": 51, "Ir 5d": 39, "Ag 4d": 2, "the rest": 8}, "states_at_the_fermi_level_per_eV_per_atom_of_its_element": {"Ir 5d": 1.21, "Pt 5d": 0.79, "Ag 4d": 0.066}}, "structure": {"cell": {"a": 2.766, "c": 27.83}, "sites": [["Ir", "3a", 0, 0, 0], ["Pt", "6c", 0, 0, 0.2533], ["Ag", "3b", 0, 0, 0.5]], "relaxed_in": "r²SCAN", "starting_structure": "a calculated one from the Alexandria database"}, "ground_state": {"method": "r²SCAN", "program": "our DFT code", "energy_above_hull_meV_per_atom": 92, "magnetic_order": "none"}, "notes_on_the_results": {"notes": ["Within 1.5 eV of the Fermi level the density of states, per eV and atom and averaged over about 0.1 eV, is highest (1.11) at +0.20 eV. Within 1.5 eV of the Fermi level it is lowest (0.28) at the upper end of that range."]}, "run_times": {"this_property": ["Our DFT code, r²SCAN single point with density of states (4 atoms, 15×15×15 k-mesh, 27×27×27 k-mesh for the density of states): 18 s on 16 vCPUs (AMD EPYC)."]}}